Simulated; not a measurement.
{"formula": "Sr5In9", "space_group": "R-3m", "property": "optical response and colour of a metal", "method": {"name": "r²SCAN", "program": "dft", "known_error": "In our tests on 21 metals, its reflectance near 633 nm missed the measured one by 4 percentage points in the median, but by 19 to 28 in copper, TiN and AuAl₂, and in an earlier test by 38 in VN."}, "notes": ["The spectrum is that of independent particles, without local fields or spin–orbit coupling. The free electrons' damping isn't calculated, but taken as 0.1 eV. The transitions between bands are smeared by 0.1 eV, and their lifetimes, which would smooth peaks and dips, are left out.", "A reflectance is a flat surface's at normal incidence, and the colour is that of its mirror reflection in daylight. They and ε are means over polarisations. The film is free-standing and has that mean ε, and the sunlight is AM1.5G. The sphere is far smaller than the wavelength, and a value for a range is a mean over photon energy.", "The lowest plasmon is taken as the first energy at which ε₁ rises through zero with an ε₂ under 2, or under 5 if that zero is sharp. The strongest peak of energy loss can lie far higher. Over 8 eV ε₁ often grazes zero, so the plasmon can be many eV wide, and another zero could have counted. Its energy hasn't been tested against measurement."], "values": {"unscreened_plasma_energy_of_free_electrons_eV": 3.28, "least_unscreened_plasma_energy_over_polarisations_eV": 1.78, "polarisation_of_plasmon_and_onset": "across c", "lowest_plasmon_eV": 10.8, "interband_onset_eV": null, "reflectance_percent": {"450 nm": 62, "550 nm": 61, "633 nm": 61, "650 nm": 61}, "permittivity_at_633_nm": {"ε1": -5.8, "ε2": 23}, "interband_ε2": {"0.5 eV": 57, "0.75 eV": 53, "1 eV": 44, "1.25 eV": 30, "1.5 eV": 26, "2 eV": 23, "3 eV": 11, "5 eV": 4.0}, "plasmonic_quality_−ε1/ε2_at_633_nm": 0.25, "colour_CIELAB": {"L*": 82, "a*": 1, "b*": 0, "C*": 1}, "sunlight_absorbed_by_an_opaque_piece_percent": 37, "daylight_through_a_10_nm_film_percent": 22, "width_of_hyperbolic_range_eV": 0.0, "absorption_of_a_small_sphere_in_water_um2_per_um3": {"400 to 700 nm": 16, "700 to 1350 nm": 5.0}, "mean_interband_ε2_from_800_to_2500_nm": 42}, "structure": {"cell": {"a": 6.259, "c": 37.468}, "sites": [["Sr", "3a", 0, 0, 0], ["Sr", "6c", 0, 0, 0.183], ["Sr", "6c", 0, 0, 0.2823], ["In", "3b", 0, 0, 0.5], ["In", "6c", 0, 0, 0.3701], ["In", "18h", 0.1609, 0.8391, 0.0998]], "relaxed_in": "r²SCAN", "starting_structure": "a guess, made by putting other elements into another crystal's structure, and relaxing or resizing it with learned potentials"}, "ground_state": {"method": "r²SCAN", "program": "dft", "energy_above_hull_meV_per_atom": 80, "magnetic_order": "none"}, "notes_on_the_results": {"notes": ["The free electrons' plasma energy is 3.28 eV (3.8 across c and 1.8 along c). The plasmon is given for light polarised across c, where the crystal conducts best. With the transitions between bands, the lowest plasmon lies at 10.80 eV, where that polarisation's ε₁ rises through zero and ε₂, with the free electrons' part, is 0.21.", "For light polarised across c, the ε₂ of the transitions between bands is already over 1 at 0.3 eV, the lowest energy that is looked at, so no onset is given. A clear window, in which it stays under 1 just above the plasmon, is looked for only where the plasmon lies under 5 eV.", "At 633 nm, depending on the polarisation, it reflects 60% across c and 63% along c, a contrast of 2 points by the unrounded values.", "The absorption of a small sphere of it in water has no strong, clear peak between 0.5 and 5 eV, but rises to 132 μm² per μm³ by 5 eV. The sphere's plasmon needs ε₁ near −3.5 and a small ε₂.", "From 0.3 eV, the lowest energy that is looked at, to 1.10 eV, ε₁ is negative for one polarisation and positive for another. But to count as hyperbolic it has to be larger in size than ε₂ in both, and no such range is 0.05 eV wide. Within that stretch it comes nearest at 0.37 eV, where ε is −84 + 103i across c and 35 + 41i along c."]}, "run_times": {"this_property": ["r²SCAN single point with independent-particle optics (14 atoms, 196 k-points, 225 bands, k·p interpolation between the k-points): 3.0 min on 4 vCPUs (AMD EPYC)."]}}